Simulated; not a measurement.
{"fragment": "Mo(CO)2", "formula": "MoC2O2", "face": "Mo(111)", "about": "Part of a network of reactions for the thermal atomic layer deposition of Mo on itself. The slab was cut from the crystal at rev-vdW-DF2's lattice (a = 3.149 Å), and is 9.7 Å thick, with its lowest 50% of atoms held. In rev-vdW-DF2 its surface energy is 8% above that of the lowest face that was tried, (110). In rev-vdW-DF2's tests of this slab with Cl, CO and an adatom, a finer k-mesh than the energies' moved an energy of adsorption by up to 0.03 eV (1.5%), a wider cell (where the site was the same) by 0.010 eV (0.6%), and more held layers by 0.06 eV (3.7%), where the percentages are of those energies' mean size.", "method": "Plane-wave PAW DFT. rev-vdW-DF2 made the structures and vibrations, from starts that learned potentials proposed, and r²SCAN+rVV10, optB88-vdW and RPBE are single points on those structures. optB88-vdW is close kin to rev-vdW-DF2, so their agreement shows little, and RPBE has no dispersion, so it binds large fragments too weakly. A star marks what is adsorbed. Each fragment is alone in its cell on a clean face, where a film that grows is crowded and rough. Energies are electronic, with no zero-point energy unless they say so. The slab is Mo84, with its lowest 42 atoms held, in a cell of 1.20 nm² by 25 Å, with a dipole correction. Its k-mesh is 2×2 shifted for structures and 3×3 shifted for energies, which are extrapolated from a Gaussian smearing of 0.2 eV. Each energy had a search for lower electronic states. rev-vdW-DF2's also tested for a magnet, and the other methods have spin only where it found one. Free molecules and solids were relaxed in rev-vdW-DF2 too, in cells and meshes of their own, and each method has one cutoff for them and the slab. Atoms count as bonded within 1.22 times the sum of their covalent radii plus 0.1 Å, and hollows of different stacking aren't told apart. Wavenumbers are with the slab held still, so by the reduced mass the stretch of a bond to one of its atoms is too low, by up to about half where that atom is much the lighter.", "search": "The learned potential PET-MAD relaxed 112 starts, which were made by docking it at random sites. It then tried 96 changes to the lowest. Another learned potential relaxed 144 more starts. DFT relaxed 5 of the proposed structures.", "known_errors": ["Against 9 binding energies of H, O and small molecules on Ru, Rh and Ir, derived from measurements, the mean absolute error was 0.33 eV (29% of the mean size) in rev-vdW-DF2, 0.49 (43%) in r²SCAN+rVV10, 0.33 (29%) in optB88-vdW and 0.29 (25%) in RPBE. In rev-vdW-DF2, all of them were too strong. RPBE's error is mostly that of NH₃ and two alkanes, which it binds too weakly or not at all. In rev-vdW-DF2, 7 differences between them of over 0.2 eV (0.61 on average) were 25% off, and 100% had the right sign. So rev-vdW-DF2 missed our pass mark (0.2 eV and 25%, with differences under 50% off and 85% right in sign). Trends between faces are barely tested. No measured case had a halogen, a precursor or a large ligand, or was on Mo or a compound.", "In all 26 whole reactions that were checked against tabulated enthalpies (of metal halides, carbonyls and RuO₄), all four methods put the way from the gaseous precursor to the film too far uphill, by a mean 1.6 to 1.9 eV a molecule (47% to 57% of the mean size). Their spread doesn't show this error, and how it's shared among the steps is unknown.", "A random 75 early fragments were searched again, about three times as hard and from another seed. In rev-vdW-DF2 that found a state over 0.1 eV lower (3% of a mean formation energy) in 6 of them, by at most 0.8 eV. The larger ones among them had had about 50 to 65 starts on PET-MAD, where later ones have 112."], "first_starts_that_became_something_else_on_PET-MAD": {"Mo(CO)* + CO*": 2}, "formation_energy_eV": {"reaction": "Mo(solid) + 2 CH4(g) + 2 H2O(g) → Mo(CO)2* + 6 H2(g)", "rev-vdW-DF2": 1.81, "r²SCAN+rVV10": 2.09, "optB88-vdW": 1.73, "RPBE": 2.94, "range": "1.21 eV, 56% of their mean size (0.36 eV without RPBE)", "signs": "agree"}, "in_rev-vdW-DF2": {"bonded": "Mo to 4 Mo; C to 2 Mo; O to 1 Mo (×2); C to 4 Mo", "bonds_to_the_slab_Å": {"Mo1–Mo(s)": [2.44, 2.69, 2.85, 2.94], "C2–Mo(s)": [2.24, 2.47], "O3–Mo(s)": [2.09], "C4–Mo(s)": [2.08, 2.22, 2.31, 2.36], "O5–Mo(s)": [2.25]}, "own_bonds_Å": {"Mo1–C2": 2.02, "C2–O3": 1.27, "Mo1–C4": 2.16, "Mo1–O5": 2.12, "C4–O5": 1.37}, "bader_charge_e": -1.8, "bader_charges_e": {"Mo1": 0.66, "C2": 0.13, "O3": -1.12, "C4": -0.39, "O5": -1.08}, "work_function_eV": {"clean": 4.27, "with_it": 4.41}, "d_band_centre_of_the_bonded_atoms_when_clean_eV": -0.15, "largest_move_of_a_slab_atom_Å": 0.21, "wavenumbers_cm-1": "93 112 156 182 229 296 306 348 386 411 428 440 584 1032 1336", "poses_and_their_eV_above_it_on_the_structures_mesh": [["Mo to 4 Mo; C to 2 Mo; O to 1 Mo (×2); C to 4 Mo", 0.0], ["Mo to 7 Mo; C to 2 Mo (×2); O to 2 Mo; O to 1 Mo", 0.07], ["Mo to 7 Mo; C to 2 Mo (×2); O to 2 Mo (×2)", 0.1], ["Mo to 7 Mo; C to 1 Mo (×2); O to 2 Mo", 0.18]], "structure_Å": "Mo1 0.00 0.00 1.34; C2 -1.96 0.49 1.43; O3 -3.07 0.74 2.00; C4 1.27 -1.60 0.63; O5 1.82 -1.00 1.73; Mo(s) 0.94 -0.46 -1.41; Mo(s) -1.70 0.01 -0.74; Mo(s) 0.06 2.08 0.07; Mo(s) -0.71 -2.44 0.05; Mo(s) -4.10 0.54 0.19; Mo(s) 1.82 -3.08 -0.72; Mo(s) 3.39 -0.85 0.12"}, "run_times": ["a search for a fragment's poses with the learned potential PET-MAD (89 atoms): 816 s on 16 vCPUs (AMD EPYC).", "relaxations with a learned potential, and not DFT (89 atoms): 34 s on one shared H100.", "rev-vdW-DF2 relaxation of a slab, 6 runs (84 to 89 atoms): 71 to 640 s each on 16 vCPUs (Intel Xeon).", "rev-vdW-DF2 single point on a slab, with a search for lower electronic states, 4 runs (84 to 89 atoms): 55 to 929 s each on 16 vCPUs (AMD EPYC, Intel Xeon).", "r²SCAN+rVV10 single point on a slab, with a search for lower electronic states, 2 runs (84 to 89 atoms): 183 to 465 s each on 16 vCPUs (AMD EPYC, Intel Xeon).", "optB88-vdW single point on a slab, with a search for lower electronic states, 2 runs (84 to 89 atoms): 81 to 111 s each on 16 vCPUs (AMD EPYC, Intel Xeon).", "RPBE single point on a slab, with a search for lower electronic states, 2 runs (84 to 89 atoms): 148 to 168 s each on 16 vCPUs (Intel Xeon).", "rev-vdW-DF2 force constants of an adsorbate by finite differences in the DFT code (89 atoms): 564 s on 16 vCPUs (AMD EPYC)."]}